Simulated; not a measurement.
{"formula": "Np2OCl8", "space_group": "Immm", "property": "relaxed structure and formation energy", "method": {"name": "r²SCAN+rVV10", "program": "dft", "known_error": "On compounds of Pa to Cm in our tests, with or without rVV10, it missed over 50 measured formation enthalpies by 0.07 to 0.08 eV per atom and 147 volumes by 2.2% on average."}, "notes": ["A learned potential took the relaxation's first steps, and DFT finished it. No distortion of lower symmetry was looked for, except any that an order of spins or orbitals brings, so the crystal may be unstable against one.", "The values with spin–orbit coupling rest on a further run, with no atom moved and the spins started along c. All the others leave it out. With Pa to Cm we haven't tested the coupling's effect on the formation energy against measurement, and it can differ much between functionals and between programs.", "The hull is built from a list of measured and predicted phases of these elements, in the same method. Most of those were relaxed by a learned potential and then loosely by DFT, which in a few left the potential's cell as it was.", "In our tests the cohesive energies of Th to Cm missed by up to 1 eV per atom.", "A label such as Cl1 counts that element's sites, in the structure's order.", "The formation energy is relative to α-Np, O₂ molecules and Cl₂ molecules.", "Our list of phases has no other structure of this formula, so none was compared.", "A partly filled 5f shell has several states in r²SCAN, and a calculation can end in one that is up to 0.1 eV per atom above the lowest, with another gap and another ranking of the magnetic orders.", "The moments on neptunium are the spins alone, without the orbital moment, which opposes the spin and is usually as large or larger. The real moments on neptunium, and their order, may be quite different, or they may vanish.", "Neptunium has no stable isotope, so this crystal is radioactive.", "Its gap is called direct or indirect in the zone of the magnetic cell, which is twice as large as the crystal's primitive cell and folds its bands. r²SCAN puts the filled 5f levels of neptunium too high and the empty ones too low, so the real gap may be much wider than r²SCAN's, as it was by 1.5 to 2 eV in our tests of three dioxides.", "With spin–orbit coupling a gap in r²SCAN+rVV10 is usually too narrow, so it needn't be nearer the real one than the gap without.", "r²SCAN+rVV10 can choose the wrong magnetic order, or give one to a crystal that really has none."], "caution": "Some of these results are doubtful; see the notes after them.", "values": {"formation_energy_eV_per_atom": -1.991, "energy_above_hull_meV_per_atom": 74, "cohesive_energy_eV_per_atom": 4.1, "band_gap_eV": 1.11, "gap_is_direct": true, "least_direct_gap_eV": 1.11, "density_g_per_cm3": 3.7, "volume_Å3_per_atom": 31.58, "magnetic_order": "antiferromagnetic", "kind_of_order_is_decided_in_this_method": true, "net_moment_μB_per_formula_unit": 0.0, "formation_energy_with_spin_orbit_eV_per_atom": -2.011, "band_gap_with_spin_orbit_eV": 0.91, "dimensions_of_bonding": 1, "is_polar": false, "nearest_neighbours_Å": {"Np–O": 2.03, "Np–Cl": 2.46}, "neighbours": {"Np": "1 O at 2.03 Å and 5 Cl (3 at 2.46 and 2 at 2.69 Å) [NpOCl₅ octahedron, angles 87 to 93°]", "O": "2 Np at 2.03 Å (180° apart)", "Cl1": "1 Np at 2.46 Å", "Cl2": "2 Np at 2.69 Å (174° apart)", "Cl3": "1 Np at 2.46 Å"}, "lowest_mixture_of_other_formulas": [{"formula": "NpCl4", "space_group": "I4_1/a", "share_of_atoms": 0.455, "formation_energy_eV_per_atom": -2.186, "structure_is_by_analogy": true}, {"formula": "NpCl6", "space_group": "P-3m1", "share_of_atoms": 0.318, "formation_energy_eV_per_atom": -1.637, "structure_is_by_analogy": true}, {"formula": "NpO2Cl2", "space_group": "Pnma", "share_of_atoms": 0.227, "formation_energy_eV_per_atom": -2.423, "structure_is_by_analogy": true}], "energy_above_that_mixture_meV_per_atom": 74}, "structure": {"cell": {"a": 5.364, "b": 9.928, "c": 13.045}, "sites": [["Np", "4i", 0, 0, 0.1553], ["O", "2a", 0, 0, 0], ["Cl", "4i", 0, 0, 0.3439], ["Cl", "4j", 0.5, 0, 0.1443], ["Cl", "8l", 0, 0.2481, 0.1488]], "relaxed_in": "r²SCAN+rVV10", "before_relaxation": {"source": "a calculated one from the Alexandria database", "space_group": "Immm", "cell": {"a": 5.359, "b": 10.548, "c": 15.264}, "sites": [["Np", "4i", 0, 0, 0.1339], ["O", "2a", 0, 0, 0], ["Cl", "4i", 0, 0, 0.2957], ["Cl", "4j", 0.5, 0, 0.1321], ["Cl", "8l", 0, 0.2344, 0.1324]]}}, "notes_on_the_results": {"notes": ["The crystal's relaxation moved far from the starting structure.", "Through its 1 O and 5 Cl, Np shares corners with 3 Np (Np–O/Cl–Np 174 to 180°).", "The strongest bonds, judged by their lengths, form chains, and the shortest contact between those is Cl–Cl at 3.67 Å.", "The NpCl₄ in the mixture lies 5 meV per atom below a measured form, which is in space group I4_1/amd (COD 4031207).", "In its magnetic order, a distortion strains the crystal by up to 0.3%, which is averaged out in the structure that is given."]}, "run_times": {"relaxation_and_ground_state": ["The learned potential PET-OMat, first guess at the structure, which DFT may not use (11 atoms): 12 s on 4 vCPUs (AMD EPYC).", "r²SCAN+rVV10 single point, 4 runs (11 atoms): from 42 s (72 k-points, light settings) to 2.4 min (72 k-points, spin-polarised, light settings) on 4 vCPUs (Intel Xeon), summing to 6.2 min.", "r²SCAN+rVV10 single point, 31 runs (spin-polarised): from 20 s (11 atoms, 72 k-points, light settings) to 7.1 min (22 atoms, 48 k-points, light settings) on 16 vCPUs, summing to 48 min.", "r²SCAN+rVV10 relaxation, 9 runs (spin-polarised): from 40 s (11 atoms, 72 k-points, 2 steps) to 15 min (22 atoms, 36 k-points, 11 steps) on 16 vCPUs, summing to 44 min.", "r²SCAN+rVV10 single point with band energies, 3 runs (22 atoms, spin-polarised): from 1.9 min (15 k-points, bands at 9 k-points) to 2.6 min (80 k-points, bands at 13 k-points) on 16 vCPUs (Intel Xeon), summing to 6.9 min.", "r²SCAN+rVV10+SOC single point with band energies, 2 runs (22 atoms, 15 k-points): 5.0 min (bands at 9 k-points) and 76 min (with a search for the band edges over many further k-points) on 16 vCPUs (Intel Xeon).", "Together these used 48 vCPU-hours."]}}